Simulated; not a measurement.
{"formula": "Nb2WMn", "space_group": "P4/mmm", "property": "orbital make-up of the electronic states", "method": {"name": "r²SCAN, with Löwdin's projections of the states", "program": "our DFT code", "known_error": "In our tests on 61 crystals, our DFT code and VASP agreed within 0.05 eV on a centre and 1 point on a share nine times in ten, but another choice of orbitals often changes a share by 10 to 60% of itself, and typically moves a centre by 0.1 eV, or by 0.3 for an early metal's d and 0.7 for a metal's p."}, "notes": ["Our DFT code projects the states on free atoms' orbitals, made orthogonal by Löwdin's method, and our own script averages over energy, so counts and shares are approximate.", "A shell's centre is the mean energy of the middle 80% of its filled states, over all its element's atoms, and its marks are the means around their 10% and 90% points. Its count includes its share of the bonds, so a formally empty shell has one too.", "Energies are from the Fermi level, and states are counted down to −12 eV, or −17 for Nb 4d and W 5d. A shell may have gaps between its marks, so its centre is a mean and needn't be a level. Weight in a distant band can pull a mark far out, and the centre too.", "Densities of states are of both spins, and are converged to about 5%, except beside narrow peaks and in dips. Those at the Fermi level are averaged over about 0.1 eV, so beside a steep edge they take in its tail.", "The rest of the states lies in shells that aren't named, such as most elements' outer s, or in no orbital, as between the atoms. Most metals' empty p shells aren't projected on, so their neighbours' counts and shares take in part of that weight.", "These states are calculated without spin–orbit coupling, which would split W 5d.", "The remaining notes are on the crystal's structure and ground state.", "r²SCAN can give a metal moments that are too large, or that the real one lacks, and can choose the wrong order."], "caution": "The crystal's structure or ground state is in some doubt; see the notes after the results.", "structure": {"cell": {"a": 3.197, "c": 6.359}, "sites": [["Nb", "2g", 0, 0, 0.2505], ["W", "1c", 0.5, 0.5, 0], ["Mn", "1d", 0.5, 0.5, 0.5]], "relaxed_in": "r²SCAN", "starting_structure": "a calculated one from the Alexandria database"}, "values": {"filled_shells": {"Nb 4d": {"electrons_per_atom": 4.3, "centre_eV": -2.28, "lower_mark_eV": -4.2, "upper_mark_eV": -0.6}, "W 5d": {"electrons_per_atom": 5.0, "centre_eV": -2.23, "lower_mark_eV": -4.1, "upper_mark_eV": -0.6}, "Mn 3d": {"electrons_per_atom": 5.7, "centre_eV": -2.2, "lower_mark_eV": -3.6, "upper_mark_eV": -0.6}}, "states_at_the_fermi_level_per_eV_per_atom": 0.51, "mean_states_per_eV_per_atom_in_ranges_from_the_fermi_level": {"−1.5 to 0 eV": 1.11, "−0.3 to 0 eV": 0.71, "0 to 0.3 eV": 0.49, "0 to 1.5 eV": 0.69}, "shares_at_the_fermi_level_percent": {"Nb 4d": 41, "Mn 3d": 24, "W 5d": 17, "the rest": 18}, "states_at_the_fermi_level_per_eV_per_atom_of_its_element": {"Nb 4d": 0.42, "W 5d": 0.34, "Mn 3d": 0.5}}, "ground_state": {"method": "r²SCAN", "program": "our DFT code", "energy_above_hull_meV_per_atom": 73, "magnetic_order": "antiferromagnetic"}, "notes_on_the_results": {"notes": ["Within 1.5 eV of the Fermi level the density of states, per eV and atom and averaged over about 0.1 eV, is highest (1.35) at −1.40 eV. Within 1.5 eV of the Fermi level it is lowest (0.45) at +1.25 eV.", "The remaining notes are on the crystal's structure and ground state.", "Against the structure on which the magnetic orders were first compared, the lowest one's relaxation strains the crystal by up to 1.4% and shifts atoms by up to 0.06 Å."]}, "run_times": {"this_property": ["Our DFT code, r²SCAN single point with density of states (8 atoms, 363 k-points, 2,646-point k-mesh for the density of states, spin-polarised): 20 s on 16 vCPUs (AMD EPYC)."]}}